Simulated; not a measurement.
{"formula": "Sr2CuSi2O7", "space_group": "P-42_1m", "property": "vacancy", "of": {"defect": "Sr vacancy", "charge": 0}, "method": {"name": "r²SCAN supercell, relaxed in a fixed cell", "program": "dft", "known_error": "In 25 pure metals the vacancy's energy was 0.3 eV from the measured one on average and up to 1.1 eV off, and five vacancies other than O's in compounds with a gap were 0.2 to 1.1 eV too low; no alloy or metallic compound was checked, and of magnetic compounds only two oxides, whose O vacancies were 0.3 and 0.9 eV too high."}, "notes": ["Only the neutral defect was calculated, though in a crystal with a gap a charged one may cost less.", "The remaining notes are on the crystal's structure and ground state.", "r²SCAN can choose the wrong magnetic order, or give one to a crystal that really has none."], "caution": "The crystal's structure or ground state is in some doubt; see the notes after the results.", "values": {"formation_energy_with_its_atom_put_in_its_element_eV": null, "element_as": null, "change_of_net_moment_muB": null}, "structure": {"cell": {"a": 8.126, "c": 5.048}, "sites": [["Sr", "4e", 0.1662, 0.6662, 0.4919], ["Cu", "2a", 0, 0, 0], ["Si", "4e", 0.3637, 0.8637, 0.0363], ["O", "2c", 0, 0.5, 0.8488], ["O", "4e", 0.3651, 0.8651, 0.7194], ["O", "8f", 0.081, 0.1931, 0.8219]], "relaxed_in": "r²SCAN", "starting_structure": "a calculated one from the Materials Project"}, "ground_state": {"method": "r²SCAN", "program": "dft", "energy_above_hull_meV_per_atom": 37, "magnetic_order": "antiferromagnetic"}, "notes_on_the_results": {"notes": ["Its energy isn't settled. Of the 57 atoms over 5.0 Å away, it moves 4 by more than the 0.5 Å that is allowed. The largest such move is O's 0.64 Å, so the supercell may be too small for it, or the crystal unstable. In a supercell of 96 atoms that repeats every 11.5 Å, the calculation gave 8.86 eV for the vacancy, against fcc Sr (space group Fm-3m, ferromagnetic in r²SCAN, unlike the real metal; the moments lower that metal by about 8 meV per Sr atom). A lone vacancy's energy in this crystal may be very different, so nothing here counts as a value. A learned potential (PET-OMat) gave DFT its first guess. Four further starting structures for DFT had a new bond between two of the vacancy's anions. Those gave no clearly lower form.", "The remaining notes are on the crystal's structure and ground state.", "Without a U, the gap in r²SCAN of a compound with moments on an open d shell can be several times too narrow."]}, "run_times": {"this_property": ["The learned potential PET-OMat, relaxations of a supercell with a vacancy (95 atoms, 1 defect position): 4.5 min on 16 vCPUs (AMD EPYC).", "r²SCAN relaxation in a fixed cell, 7 runs (9 k-points, spin-polarised): from 2.5 min (95 atoms, 8 steps) to 5.0 min (95 atoms, 16 steps) on 16 vCPUs (AMD EPYC), summing to 26 min.", "r²SCAN single point, 7 runs (spin-polarised): from 14 s (24 atoms, 64 k-points) to 2.0 min (95 atoms, 16 k-points) on 16 vCPUs (AMD EPYC), summing to 10 min.", "r²SCAN single point (24 atoms, 36 k-points, spin-polarised): 30 s on 4 vCPUs (AMD EPYC).", "Together these used 11 vCPU-hours.", "Its runs, timed or not, include those on the perfect crystal, but not any shared ones behind its element's energy."]}}